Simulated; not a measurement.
{"formula": "Ta5VSn2", "space_group": "P-4m2", "property": "electric field gradients and quadrupole couplings", "method": {"name": "r²SCAN", "program": "dft", "known_error": "In our tests on 74 crystals, none a known magnet or with a U, 83 quadrupole couplings lay typically 10% from the measured ones, but small ones can be far off, and in four salts with nearly degenerate d orbitals Fe's Mössbauer splittings were mostly 1.6 to 3 times too large."}, "notes": ["The gradients are for atoms at rest. Vzz is the tensor's principal value of largest size. A coupling is the size of eQVzz/h, for the isotope's tabulated quadrupole moment Q (Stone, IAEA, INDC(NDS)-0833, 2021). A site's number counts its element's sites in the structure's order.", "Spin–orbit coupling is left out, which can move the gradients at and beside Ta and Sn. In our tests it moved some heavy elements' by next to nothing, and Bi's in Bi₂Se₃ by over half.", "The gradients are those of the magnetic state, whose order, uneven filling of the orbitals or slight distortion can give a site a gradient or an asymmetry that the structure's symmetry forbids. Where it makes a site's atoms differ, the largest is given. An NQR line leaves out the hyperfine field of that order, which would split it.", "The remaining notes are on the crystal's structure and ground state.", "r²SCAN puts grey tin, the reference for Sn, about 0.1 eV per atom too far below white tin, the metal (against the real difference in Mehl et al., arXiv:2010.07168). So a metal's formation energy can be about 0.1 eV too high for each Sn atom, as our fit to measured intermetallics also finds, with a wide scatter. That changes its energy above the hull only where elemental Sn is a competing phase.", "r²SCAN can give a metal moments that are too large, or that the real one lacks, and can choose the wrong order."], "caution": "Some of these results are doubtful; see the notes after them.", "values": {"sites": {"Ta1": {"Vzz_1e21_V_per_m2": 1.29, "asymmetry": 0.0, "isotope": "181Ta", "quadrupole_coupling_size_MHz": 99.2, "highest_NQR_line_MHz": 21.3}, "Ta2": {"Vzz_1e21_V_per_m2": 3.71, "asymmetry": 0.66, "isotope": "181Ta", "quadrupole_coupling_size_MHz": 285, "highest_NQR_line_MHz": 58.2}, "V": {"Vzz_1e21_V_per_m2": -3.35, "asymmetry": 0.0, "Vzz_axis": "along c (towards a neighbouring Ta)", "isotope": "51V", "quadrupole_coupling_size_MHz": 4.21, "highest_NQR_line_MHz": 0.903}, "Sn": {"Vzz_1e21_V_per_m2": 1.91, "asymmetry": 0.45}}}, "structure": {"cell": {"a": 5.26, "c": 5.24}, "sites": [["Ta", "1a", 0, 0, 0], ["Ta", "4k", 0.2501, 0.5, 0.2414], ["V", "1d", 0, 0, 0.5], ["Sn", "2g", 0, 0.5, 0.7409]], "relaxed_in": "r²SCAN", "starting_structure": "a calculated one from the Open Quantum Materials Database"}, "ground_state": {"method": "r²SCAN", "program": "dft", "energy_above_hull_meV_per_atom": 28, "magnetic_order": "antiferromagnetic"}, "notes_on_the_results": {"notes": ["By Löwdin's projections, V's d orbitals hold 3.89 electrons, and dxy + dx²−y² − (dxz + dyz)/2 − dz² is −0.18, with z along the axis of Vzz. These counts move charge from anions to cations, so they compare only between sites with like neighbours, and to about 0.03 electron. A positive imbalance makes Vzz more positive, but uneven p orbitals, which aren't counted, often outweigh it.", "At Ta1, Ta2 and Sn, a coarser mesh of k-points may change the gradient by up to a quarter, or by 0.04 × 10²¹ V/m² where it is small."]}, "run_times": {"this_property": ["r²SCAN single point with electric field gradients, 2 runs (16 atoms, spin-polarised): 28 s (300 k-points) and 55 s (648 k-points) on 16 vCPUs (AMD EPYC).", "r²SCAN single point (16 atoms, 300 k-points, spin-polarised): 48 s on 16 vCPUs (AMD EPYC).", "Together these used 35 vCPU-minutes."]}}